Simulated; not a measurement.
{"film": "amorphous In–Zn oxide (In:Zn = 1:1)", "defect": "one H in an oxygen vacancy", "method": "Plane-wave PAW DFT in VASP 6.6.1, with the potentials In_d, Ga_d_GW, Zn, O and H, at 450 eV, in a periodic amorphous cell of about 72 metal atoms, made self-consistent at the one k-point (¼, ¼, ¼). Each run begins with a rough one in PBEsol, which in a charged cell gives a BRMIX warning, as it starts from neutral atoms. Every run is a single point at a structure that r²SCAN relaxed in our DFT code, in a cell that a learned potential had quenched. A defect's structure is a minimum from a search about one site. It needn't be the lowest there, nor its charge the stable one. The cell has one defect for about 100 O, and a uniform background cancels any charge. Its O are matched to the perfect film's by the least movement, which also names any vacant site, and a distance from the defect is from the nearest of that site and its H. r²SCAN and LAK are meta-GGAs, and HSE06 is a screened hybrid. A quadrupole coupling, as NMR sees it, is C_Q = eQV_zz/h, where V_zz is the largest principal value in size of the electric field gradient at the nucleus, with the atoms at rest and no spin. η is that tensor's asymmetry, from 0 to 1, and near 1 the sign of C_Q means little. Q is 2.85783 for ²H, −25.58 for ¹⁷O, 772 for ¹¹⁵In, 107 for ⁷¹Ga and 122 for ⁶⁷Zn, in mb (Pyykkö, Mol. Phys. 116, 1328, 2018), the last good to 8%. The cores are frozen, so their polarisation is left out. The atoms described are any H, any hydroxyl's O, the nearest metal to any H on metal and, where electrons are trapped, the nearby metal or pair of metals whose spheres gain most s electrons in r²SCAN. Beside an H, those must also match the metals that hold the electrons in our DFT code. If that leaves no O or no metal, the most changed one is added, which is that within 4 Å whose 1s level the defect moves most, up or down. In, Ga and Zn count as bonded to O within 2.65, 2.35 and 2.5 Å, and to H within 2.45, 2.2 and 2.25, and H to O within 1.3.", "film's_making": "The film is modelled by 7 cubic, periodic and stoichiometric cells of 162 atoms, with no surface and no hydrogen of their own. A learned potential cooled each from a melt, at 10 K/ps from 1,900 to 700 K, at no pressure. 5 more of this film's cells were dropped for beginning to crystallise. r²SCAN relaxed the cells to zero pressure, though a cube keeps a shear stress of about 1 GPa, and aged them: it put a vacancy (neutral, and +2) or a proton at each O, or a hydride beside each metal atom, relaxed, undid that and relaxed again, and kept any form that was over 0.04 eV lower with no O–O or metal–metal bond. A wider search can still find lower ones. A sputtered or ALD film isn't made so, and its structure may differ.", "known_errors": "Against PySCF's r²SCAN with all electrons in 11 small molecules, the gradients at In, Ga and Zn were on average 10 to 12% too small with the usual potentials, and 2 to 4% with semicore ones, which free the next s and p shells. With either they were about 4% too small at O, and 3% too large at H. In four cells of amorphous InGaZnO₄, semicore potentials raised In's by 10%, Ga's by 9% and Zn's by 4%. No value here is corrected for that. In five defects' cells with the usual potentials, a cutoff of 600 eV or four k-points moved an element's in r²SCAN by under 1% on average. No larger cell was tried, and no second code has repeated a film.", "lab_check": "Against seven measured couplings of Zn, Ga and O in crystalline oxides and hydroxides, r²SCAN's median miss was 20%, which misses our bar of 15%, LAK's 20% and HSE06's 18%. r²SCAN's were 20 to 26% too small at three Ga, 43% at the one Zn, and up to 17% too large at three O. With semicore potentials, which we tried afterwards, its median miss was 18%. We found none at In or H, or in a film.", "series": "Quadrupole couplings: single H atoms in oxygen vacancies in amorphous In–Zn oxide (In:Zn = 1:1)", "cell": {"name": "cell 6, site 82", "atoms_with_no_defect": "In36 Zn36 O90", "side_Å": 12.78, "film's_density_g/cm³": 6.32}, "charge": "+1", "hydrogen_is": "H on metal", "metals_about_the_vacant_site_in_the_perfect_film": "In3", "atoms_within_4_Å_of_the_defect_or_described_below,_by_their_numbers_in_this_cell,_xyz_in_Å": "the vacant site: 0.57 -0.06 -0.43; H 161: 0.00 0.00 0.00; In 1: -0.52 1.10 -1.50; In 33: 0.50 -0.40 1.85; O 160: 1.60 1.24 -1.81; In 28: 1.96 -0.71 -2.53; Zn 51: -2.58 -0.10 0.66; O 149: -1.49 -1.18 1.95; O 100: -0.05 -0.43 -3.12; O 82: 0.09 1.65 2.43; O 145: 1.61 -2.15 1.36; O 142: -2.64 0.54 -1.25; O 143: -1.05 2.85 -0.25; O 157: 3.27 -1.58 -1.07; Zn 67: 3.34 -1.24 0.84; O 92: 2.66 0.31 2.12; Zn 71: -1.49 2.49 1.74; O 89: -2.05 -2.29 -1.72; O 112: 2.26 3.06 0.34; Zn 50: 1.11 -3.74 0.40; O 116: -3.19 1.67 1.26; Zn 46: -2.33 -2.90 1.22; In 2: 3.42 1.97 -2.20; O 122: -0.96 2.17 -3.30", "about_this_form": ["The film doesn't go back once this defect is undone, so its changes include a lasting rearrangement."], "nuclei": [{"nucleus": "²H of atom 161", "is": "an H on metal", "neighbours_(and_how_many_O_each_metal_has)": "In at 1.93 Å (5 O), In at 1.96 Å (5 O); nearest O at 2.72 and 2.72 Å", "C_Q_MHz": {"r²SCAN": 0.059, "LAK": 0.062, "HSE06": 0.061}, "η": {"r²SCAN": 0.05, "LAK": 0.06, "HSE06": 0.05}}, {"nucleus": "¹⁷O of atom 122", "is": "the most changed O within 4 Å", "neighbours_(and_how_many_O_each_metal_has)": "Zn at 2.01 Å (4 O), Zn at 2.04 Å (4 O), In at 2.13 Å (5 O), In at 2.15 Å (5 O)", "from_the_defect_Å": 3.94, "in_the_perfect_film": "Zn at 1.95 Å (4 O), Zn at 2.04 Å (4 O), In at 2.12 Å (6 O), In at 2.18 Å (6 O)", "moved_from_there_Å": 0.25, "in_the_perfect_film_in_r²SCAN": {"C_Q_MHz": 2.31, "η": 0.5}, "C_Q_MHz": {"r²SCAN": 3.1, "LAK": 2.97, "HSE06": 3.22}, "η": {"r²SCAN": 0.53, "LAK": 0.52, "HSE06": 0.53}}, {"nucleus": "¹¹⁵In of atom 1", "is": "the nearest metal to an H on metal", "neighbours": "O at 2.13, 2.15, 2.21, 2.22 and 2.28 Å; H at 1.93 Å; nearest metal Zn at 3.13 Å", "from_the_defect_Å": 1.92, "in_the_perfect_film": "O at 2.12, 2.12, 2.20, 2.22, 2.24 and 2.30 Å; nearest metal Zn at 3.08 Å", "moved_from_there_Å": 0.23, "in_the_perfect_film_in_r²SCAN": {"C_Q_MHz": -163, "η": 0.58}, "C_Q_MHz": {"r²SCAN": 148, "LAK": 146, "HSE06": 156}, "η": {"r²SCAN": 0.4, "LAK": 0.41, "HSE06": 0.36}}], "other_atoms_within_4_Å": {"columns": "the atom (and its neighbours), its distance from the defect in Å, C_Q in MHz in the perfect film in r²SCAN, the same here in r²SCAN, LAK and HSE06, and η here in r²SCAN", "rows": ["In 33 (5 O and 1 H, was 6 O) 1.96 -77 88 86 95 0.63", "O 160 (In3, was In4) 2.16 -4.52 6.15 5.73 6.43 0.62", "In 28 (5 O) 2.60 284 351 346 370 0.46", "Zn 51 (4 O) 2.66 21.5 21.8 22.3 22.2 0.69", "O 149 (InZn3) 2.72 1.61 1.18 1.11 1.22 0.66", "O 100 (In3Zn) 2.79 2.34 -1.92 -1.71 -2.11 0.79", "O 82 (In2Zn2) 2.94 2.05 2.02 1.86 2.16 0.54", "O 145 (InZn3) 2.94 -1.68 2.05 1.89 2.19 0.75", "O 142 (In3Zn) 2.97 1.40 1.37 1.33 1.49 0.41", "O 143 (In3Zn) 3.05 -1.86 -2.43 -2.30 -2.60 0.50", "O 157 (In3Zn) 3.16 1.85 2.74 2.58 2.86 0.61", "Zn 67 (4 O) 3.27 30.4 29.9 30.5 30.3 0.57", "O 92 (In3Zn2) 3.31 1.24 -0.91 -0.84 0.96 0.93", "Zn 71 (4 O) 3.38 21.0 22.0 22.5 22.2 0.70", "O 89 (In2Zn) 3.52 5.09 5.28 4.93 5.50 0.33", "O 112 (In2Zn) 3.63 4.01 3.58 3.40 3.73 0.13", "Zn 50 (4 O) 3.81 34.5 35.0 35.7 35.5 0.51", "O 116 (In2Zn2) 3.81 -1.49 -1.26 -1.14 -1.38 0.66", "Zn 46 (4 O) 3.92 34.4 35.1 35.8 35.2 0.19", "In 2 (4 O) 3.92 -319 361 358 383 0.81"]}, "run_times": ["r²SCAN ground state, with core levels and field gradients, in VASP, 2 runs (162 atoms): 517 to 667 s each on 16 vCPUs (Intel Xeon).", "LAK ground state, with core levels and field gradients, in VASP (162 atoms): 802 s on 16 vCPUs (AMD EPYC).", "HSE06 ground state, with core levels and field gradients, in VASP (162 atoms): 2,184 s on 16 vCPUs (Intel Xeon)."]}